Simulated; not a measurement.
{"formula": "Sb2Te3", "space_group": "R-3m", "property": "doping limits", "method": {"name": "r²SCAN+rVV10 supercells of the charged native defects, at one k-point, corrected for their size, and set against HSE06's band edges, with the energies of some that come near setting a limit from a larger supercell of 95 atoms", "program": "VASP 6.6.1, with our DFT code for the band edges and the permittivity, and pydefect 0.10.1 for the correction", "known_error": "Where two crystals' limits differed by 0.75 eV or more, the one with the lower value had reached the higher measured carrier density in 26 of 26 p-type pairs, mostly against three oxides, and 36 of 47 n-type ones, and in wide gaps the limits can be too hopeful by 0.7 eV or more."}, "notes": ["A limit is the Fermi level at which the first of these native defects costs nothing, and says nothing of whether a dopant dissolves or is shallow.", "The remaining notes are on the crystal's structure and ground state.", "The ground state's two gaps alone don't show whether spin–orbit coupling has inverted the bands.", "Without spin–orbit coupling, a narrow gap in r²SCAN+rVV10 of a compound of Sb, Te, Hg or Tl can be too wide as well as too narrow.", "With spin–orbit coupling a gap in r²SCAN+rVV10 is usually too narrow, unless the bands are inverted, so it needn't be nearer the real one than the gap without."], "caution": "The crystal's structure or ground state is in some doubt; see the notes after the results.", "values": {"host_band_gap_eV": 0.43, "p_type_limit_above_valence_band_eV": -0.53, "n_type_limit_below_conduction_band_eV": 0.21, "growth_for_these_limits": "the best for each doping"}, "structure": {"cell": {"a": 4.284, "c": 30.999}, "sites": [["Sb", "6c", 0, 0, 0.3971], ["Te", "3a", 0, 0, 0], ["Te", "6c", 0, 0, 0.2148]], "relaxed_in": "r²SCAN+rVV10", "starting_structure": "a measured one from the Crystallography Open Database"}, "ground_state": {"method": "r²SCAN+rVV10", "program": "our DFT code", "energy_above_hull_meV_per_atom": 0, "magnetic_order": "none"}, "notes_on_the_results": {"notes": ["The limits are from vacancies of Sb and Te; interstitial Sb and Te; the antisites Te on Sb and Sb on Te. Net charges are in brackets, with any spin. With its electrons paired, each is taken at its usual charges. Unpaired electrons are tried where one of those states has a level for them. A listed state needn't be the defect's stable one anywhere in the gap, and at a high charge may include carriers that the host traps beside it. The supercell has 50 atoms, and its images lie 11.3 Å apart. There, at one mean-value k-point, away from Γ, VASP relaxed 21 defect structures with PBEsol, and then, with r²SCAN+rVV10, each defect's best at each charge that it held. A relaxation stops, often at its first step in the second functional, once it is predicted to gain under 4 meV more in the first or 8 meV in the second, and that gain is counted. One that runs out of steps may have up to 50 meV left. The size correction (after Kumagai and Oba) uses a static permittivity of 26 to over 200 by axis, from our DFT code's perturbation theory with r²SCAN. That functional gives this crystal a direct gap of only 0.31 eV, so the permittivity is a rough one, from a coarse k-mesh that avoids the points of high symmetry.", "Aligned by the mean electrostatic potential, HSE06's valence-band top lies 0.12 eV below r²SCAN+rVV10's, and its conduction-band bottom 0.04 eV above r²SCAN+rVV10's, whose gap is 0.28 eV with the supercell's settings. These values leave out spin–orbit coupling, which narrows the ground state's gap by 0.20 eV. The chemical potentials are bounded by the crystal's competing phases, calculated in our DFT code with r²SCAN+rVV10 at 0 K. Any lower form of its own formula is ignored.", "With r²SCAN+rVV10, VASP also relaxed the defects that come within 0.2 eV of setting a limit in a larger supercell, of 95 atoms whose images lie 14.9 Å apart, and corrected them likewise. That changed their energies by +0.28 eV for interstitial Sb (3+), +0.03 eV for Te on Sb (+), +0.02 eV for the Te vacancy (2+), +0.08 eV for the Sb vacancy (3−) and +0.04 eV for Sb on Te (−). The results include those changes, while the structures and the other defects' energies are the first cell's. The first cell alone gave a p-type limit of −0.45 eV and an n-type limit of 0.24 eV. In our tests, doubling the cell once more moved such defects' pinning levels by 0.03 eV on average, either way, and by 0.16 at most.", "p-type limit: −0.53 eV, counted from the valence-band top into the gap, and so inside the band. Only with the Fermi level there would interstitial Sb (3+) and Te on Sb (+) cost nothing. This is in the growth that favours p-type doping most, with chemical potentials, counted from the elements at 0 K, of −0.31 eV for Sb and −0.02 eV for Te.", "In that growth, with the Fermi level at the valence-band top, the formation energies, in the order in which the donors would pin it, are 1.60 eV for interstitial Sb (3+), 0.53 eV for Te on Sb (+) and 1.22 eV for the Te vacancy (2+). Interstitial Sb (3+) has 6 Te at 2.98 to 3.01 Å and 2 Sb at 3.54 Å.", "n-type limit: 0.21 eV, counted from the conduction-band bottom into the gap. With the Fermi level there, the Sb vacancy (3−) and Sb on Te (−) cost nothing. By HSE06's edges that is too near the edge to tell whether n-type doping is hindered. This is in the growth that favours n-type doping most, with chemical potentials, counted from the elements at 0 K, of 0.00 eV for Sb and −0.22 eV for Te.", "In that growth, with the Fermi level at the conduction-band bottom, the formation energies, in the order in which the acceptors would pin it, are −0.62 eV for the Sb vacancy (3−), −0.21 eV for Sb on Te (−), 0.90 eV for the Te vacancy (2−) and 2.46 eV for interstitial Te (2−). Around the Sb vacancy (3−), its 6 nearest Te (at first 3.00 to 3.17 Å away) move about 0.05 Å inwards.", "Interstitial Sb (5+) and interstitial Sb (4+) are left out, since each doesn't hold that charge here, and takes electrons from the valence band or from distant atoms. Whether a defect holds a charge was tested only in PBEsol or r²SCAN, so a state that is left out might be held with the Fermi level between r²SCAN's band edge and HSE06's. The p-type limit lies beyond r²SCAN's own band edge, so such a state could pin the Fermi level sooner.", "The remaining notes are on the crystal's structure and ground state.", "Learned potentials relaxed some other structures of this formula and put them higher, and DFT didn't calculate them, so one may still be lower."]}, "run_times": {"this_property": ["Our DFT code, r²SCAN single point, 2 runs (5 atoms): 3 s (64 k-points) and 5 s (338 k-points) on 4 vCPUs (AMD EPYC 9R45).", "Our DFT code, r²SCAN single point with band energies (5 atoms, 169 k-points, bands at 88 k-points): 3 s on 16 vCPUs (Intel Xeon).", "Our DFT code, r²SCAN single point with band energies, 4 runs (5 atoms): from 3 s (121 k-points, bands at 4 k-points) to 5 s (169 k-points, bands at 23 k-points) on 4 vCPUs, summing to 16 s.", "Our DFT code, HSE06 single point with band energies (5 atoms, 100 k-points, bands at 8 k-points): 64 s on 16 vCPUs (AMD EPYC).", "Our DFT code, r²SCAN DFPT permittivity and Born charges with their ground state (5 atoms, 50 k-points): 73 s on 4 vCPUs (AMD EPYC).", "Our DFT code, r²SCAN DFPT Γ-point phonons with their ground state (5 atoms, 50 k-points): 2.5 min on 4 vCPUs (AMD EPYC).", "pydefect, finite-size charge corrections, 33 runs: 2 to 5 s each on 4 vCPUs, summing to 93 s.", "Its runs, timed or not, include those on the perfect crystal, and any on an element, but not those behind its hull of competing phases."]}}